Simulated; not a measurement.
{"formula": "GdInO3", "space_group": "Pnma", "property": "lattice thermal conductivity", "of": {"temperature_K": 600}, "method": {"name": "the phonons' Boltzmann equation with three-phonon, four-phonon and isotope scattering but none by spins, and wave-like tunnelling between branches, on forces from r²SCAN", "program": "The DFT code, phono3py 4.13 and FourPhonon 1.3, with our own scripts for the force constants", "known_error": "In our tests near 300 K, some in PBEsol, crystals that were too anharmonic for this method or had imaginary modes came out at 0.3 to 4 times the measured value."}, "notes": ["The crystal is taken as perfectly ordered, and any mixing of its elements on one kind of site, as in a solid solution, would usually lower the conductivity, and greatly if their masses differ widely.", "The forces are those of the antiferromagnetic state that was calculated, at 0 K. Heat that the spins carry is left out, and so is their scattering of phonons. That scattering would lower the lattice's part, above all where the spins are disordered. In our test at 300 K, MnF₂, MnO and MnTe, and NiO and Fe₂O₃ with a U, came out at 0.7 to 1.4 times their measured conductivities, but Cr₂O₃ at 3.4 times.", "An element's sites are numbered in the order in which the structure lists them.", "Wavevectors q are in the reciprocal axes of the conventional cell.", "The remaining notes are on the crystal's structure and ground state.", "The gap in r²SCAN is typically 20 to 30% too narrow, by our tests.", "r²SCAN can choose the wrong magnetic order, or give one to a crystal that really has none."], "caution": "Some of these results are doubtful; see the notes after them.", "structure": {"cell": {"a": 5.863, "b": 8.125, "c": 5.542}, "sites": [["Gd", "4c", 0.0637, 0.25, 0.4786], ["In", "4a", 0, 0, 0], ["O", "4c", 0.4379, 0.25, 0.6361], ["O", "8d", 0.1919, 0.5704, 0.6879]], "relaxed_in": "r²SCAN", "starting_structure": "a guess, made by putting other elements into a known structure and scaling its cell"}, "values": {"conductivity_W_per_m_K": null}, "ground_state": {"method": "r²SCAN", "program": "dft", "energy_above_hull_meV_per_atom": 26, "magnetic_order": "antiferromagnetic", "kind_of_order_is_decided_in_this_method": false}, "notes_on_the_results": {"notes": ["The conductivity isn't settled, since at 600 K the calculated widths of its phonons are on average 16.6% of their frequencies, counting none as over 100%, and we trust this perturbation theory only up to 8%. Without four-phonon scattering, whose calculated rates are unsure once they are so high, the mean width would be 10.6%. The fitted force constants give no imaginary phonon.", "The solution itself came to 1.24 W/(m K), as a mean over directions. That and the figures below may be far off, and count as no values. In our tests, crystals that were too anharmonic mostly came out at 0.4 to 0.9 times their measured conductivities, but CuI at 4 times. The force constants were fitted to the forces in 70 randomly displaced supercells, with Born charges found by perturbation theory with PBEsol, on the crystal as relaxed in that.", "By direction, the solution came to 1.29 W/(m K) along a, 1.25 along b and 1.17 along c.", "The heat capacity is 2.97 MJ/(m³ K). In displacements as large as classical thermal motion's, the cubic forces are 23% of the harmonic ones. The strongest bonds set that figure, which says little of a loosely held atom. Over all the modes, most of which carry little heat, the phonons' widths are on average 16.6% of their frequencies, and would be 10.6% without four-phonon scattering. Four-phonon collisions make 32% of the scattering of those that carry the heat.", "Half of the heat is carried by phonons below 82 cm⁻¹, and nine tenths below 466, in a spectrum that reaches 628. Half is carried by free paths of over 0.69 nm, in modes that hold 3.1% of the heat capacity. Half is carried by phonons that are faster than 2.2 km/s, and half by those that live longer than 0.38 ps. These medians follow whichever modes still carry the heat, so more scattering can raise them.", "By frequency, in steps of 100 cm⁻¹ from zero, the shares of the heat are 52, 15, 7, 9, 10 and 5%, with 1% above 600. By branch, counted from the lowest at each wavevector, the first 6 carry 13, 24, 9, 3, 1 and 1%, and the other 54 together 49%.", "These are the 8 modes with the largest shares of the heat on this mesh of 315 wavevectors, each with its number of equivalent wavevectors, its frequency, speed and lifetime, and their joint share: branch 2 at q = (1/7, 0, 1/9), ×4, 31 cm⁻¹, 2.9 km/s, 10 ps, 4.9%; branch 2 at q = (1/7, 0, 0), ×2, 25 cm⁻¹, 3.0 km/s, 12 ps, 4.3%; branch 2 at q = (0, 1/5, 0), ×2, 25 cm⁻¹, 3.0 km/s, 12 ps, 4.2%; branch 3 at q = (1/7, 0, 0), ×2, 50 cm⁻¹, 5.9 km/s, 3.0 ps, 3.9%; branch 1 at q = (0, 1/5, 0), ×2, 22 cm⁻¹, 2.7 km/s, 13 ps, 3.6%; branch 1 at q = (0, 0, 1/9), ×2, 17 cm⁻¹, 2.5 km/s, 9.7 ps, 1.7%; branch 2 at q = (1/7, 1/5, 1/9), ×8, 37 cm⁻¹, 2.6 km/s, 2.2 ps, 1.6%; branch 2 at q = (0, 0, 1/9), ×2, 19 cm⁻¹, 2.8 km/s, 6.6 ps, 1.4%. The modes nearest Γ also stand for the longer waves that the mesh misses, so their shares, and those of the lowest frequencies, depend on the mesh. The four-phonon rates are sampled at random, so the lifetime and share of a mode that is scattered mostly that way can be far off.", "It would be 34% higher without four-phonon scattering, the same with one isotope of each element, and the same by relaxation times. Tunnelling between modes gives 58% of it, or 0.72 W/(m K), which is left out of the shares of the heat above. Our own correction for the longest sound waves, which phono3py's mesh samples poorly, gives 6% of the conductivity. In grains of 100 nm, whose walls scatter every phonon, it is 1.19 W/(m K), or 96% as much. Of the heat in those grains, tunnelling aside, half is carried below 112 cm⁻¹ and nine tenths below 472, and the lowest three branches carry 41%. With the bulk crystal's tunnelling, the conductivity within such a grain is 1.24 W/(m K) along a, 1.20 along b and 1.15 along c. Tunnelling isn't calculated again for the mean values without four-phonon scattering, with one isotope of each element and in grains, but is held at 0.72 W/(m K).", "By the fitted force constants, the lowest optical mode at Γ is 51 cm⁻¹, with 45% of its kinetic energy on Gd, 37% on O (36% on O2) and 19% on In; and the lowest mode of the waves that double the cell, at q = (1/2, 0, 1/2), is 21 cm⁻¹, moving the atoms mostly along b, with 65% of its kinetic energy on Gd, 21% on O (20% on O2) and 14% on In. Under 40 cm⁻¹ the fit can be off by tens of cm⁻¹, and can hide a weak instability.", "At 600 K its phonons are strongly damped. Heat then also shifts their frequencies, which is left out, and can change the value by a third or more.", "A separate calculation of its harmonic spectrum, by frozen waves, found no imaginary mode at its own wavevectors.", "The remaining notes are on the crystal's structure and ground state.", "The crystal lies 26 meV per atom above another structure of this formula, a measured one (COD 7237332) in space group P6_3cm.", "The magnetic order is undecided, since the lowest states are too close to rank with confidence."]}, "run_times": {"this_property": ["Drawing of randomly displaced supercells: 2 s on 4 vCPUs (AMD EPYC).", "r²SCAN single point, 74 runs (spin-polarised): from 22 s (60 atoms, 6 k-points) to 92 s (100 atoms, 6 k-points) on 16 vCPUs (AMD EPYC), summing to 48 min.", "PBEsol single point, 2 runs (20 atoms, spin-polarised): 20 s (36 k-points) and 61 s (150 k-points) on 4 vCPUs (AMD EPYC).", "PBEsol relaxation (20 atoms, 36 k-points, spin-polarised, 6 steps): 19 s on 16 vCPUs (AMD EPYC).", "PBEsol single point with band energies, 2 runs (20 atoms, 150 k-points, spin-polarised): 22 s (bands at 4 k-points) and 38 s (bands at 72 k-points) on 16 vCPUs (AMD EPYC).", "PBEsol DFPT permittivity and Born charges with their ground state (20 atoms, 72 k-points, 288-point k-mesh for the field's response in a reduced basis, spin-polarised): 5.9 min on 16 vCPUs (AMD EPYC).", "phono3py and FourPhonon, phonon Boltzmann transport with three-phonon scattering and randomly sampled four-phonon processes, after a fit of force constants to given forces (20 atoms, 315 three-phonon q-points): 3.5 min on 16 vCPUs (AMD EPYC).", "Together these used 16 vCPU-hours."]}}